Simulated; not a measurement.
{"material": "amorphous DyLaO₃ on monolayer MoS₂", "family": "amorphous insulators on monolayer channels", "design": {"channel": "MoS2", "host": "Dy", "guest": "La", "share": 0.5, "nitrogen": 0}, "what": "one periodic stack of amorphous DyLaO₃ and monolayer MoS₂, with two interfaces", "formula": "Dy21La21Mo12H8O67S24", "method": "A stack is periodic, with one perfect trigonal prismatic sheet of 12 formula units between the two faces of a film of the insulator. The film was melted and quenched alone by the learned potential PET-MAD, with every mass set to 25 u, and four hydrogens on each face, which extra anions balance (two H₂O in an oxide). Restraints kept it within 21 Å, the anions apart, and each hydrogen on an anion near its face. That potential, with D3's dispersion, laid the sheet on the film and set the stack's height. Then r²SCAN+rVV10 relaxed its atoms for up to about eight steps at Γ, and r²SCAN at one other k-point lined up the sheet and the film's middle by the potentials at their atoms. The insulator's edges are medians over 6 cells of the glass alone, which PET-MAD quenched and r²SCAN relaxed. They are from PBE0 with 1/ε∞ of exact exchange, in one snapshot of PET-MAD's zero-point and 300 K vibrations. The sheet is cut from the 2H crystal, as r²SCAN+rVV10 relaxes that. Its edges are the free sheet's in HSE06, each moved as spin–orbit coupling moves r²SCAN's. The code is our DFT code, but for the crystal, the spin–orbit shifts and the glass's ε∞, which are VASP's.", "check_against_measurements": {"summary": "This method failed its check, against 20 barriers for holes by photoemission on MoS₂ and WS₂ of one or more layers. A change of insulator was 1.31 eV off (root mean square), where 0.5 was allowed and predicting no change gives 1.28. The values were 1.0 eV off, and the worst, one each of TiO₂ and ZnO, 2.5 eV. Three changes of channel on silica were 0.95 eV off, against 0.57. Six conduction edges by internal photoemission were from 0.4 eV too low to 1.4 eV too high. These figures are from before hydrogen was tethered to the anions in the melt. The channel's gap, which the barrier for electrons subtracts, is unchecked, as are the density, the permittivity and the bonds.", "properties": {}}, "known_limit": "Where our DFT code holds a lanthanide's 4f shell in the core, it uses pslibrary's PAW files with an added f projector. That projector was set by agreement with VASP, so a repeat in VASP isn't wholly independent.", "caveats": ["The barriers rest on the dipoles of the film's faces, which the potential and the assumed amount of hydrogen set, and the standard errors leave that out. The potential feels no long-range field, and nothing keeps a film unpolarised. So a stack's barriers are for the film's middle, between faces whose own can differ by 2 eV. An insulator that is grown on a sheet may meet it quite differently, and its screening of the sheet's gap isn't included.", "A stack has a gap if r²SCAN gives it over 0.3 eV at its one k-point. The others are averaged in, and the mean is unsound if they are the majority.", "The learned potential treated Dy as Y. DFT has Dy with its 4f shell in the core, so the edges leave out any 4f levels.", "By our own rule, a cell is partly crystallised if its cations' strongest Bragg peak is over half a perfect crystal's. Glassy ones have 0.15 to 0.4 of it, and some lie between.", "The hybrid's gaps of these glasses can miss those of real films by about 2 eV either way. Silica's is 9.9 eV against a measured 8.9 (Afanas'ev and Stesmans, 2000).", "The quick quench leaves defects in some films, such as molecules of water, or silicon with under four anions."], "this_stack": {"electron_barrier_ev": 3.377, "hole_barrier_ev": -0.184, "r2scan_gap_at_one_k_point_ev": 0.835}, "mean_of_all_stacks": {"electron_barrier_ev": 3.378, "hole_barrier_ev": -0.187, "percent_with_a_gap": 100.0}, "partly_crystallised": false, "strongest_bragg_peak_of_the_cations": 0.396, "closest_pair_across_without_hydrogen": {"atoms": "S–O", "angstrom": 2.82}, "hydrogens_on_no_anion": 0, "oxygens_with_two_or_more_hydrogens": 0, "quench_ps": 14.7, "structure_from_learned_potential": {"lattice_angstrom": [[11.0, 0.0, 0.0], [-5.5, 9.526, 0.0], [0.0, 0.0, 24.772]], "sites_fractional": [["Mo", 0.1911, 0.6675, 0.0771], ["S", 0.8588, 0.3352, 0.0136], ["S", 0.8592, 0.3364, 0.1395], ["Mo", 0.3582, 0.0014, 0.0758], ["S", 0.0262, 0.6683, 0.0136], ["S", 0.0248, 0.6696, 0.1395], ["Mo", 0.1918, 0.1687, 0.075], ["S", 0.858, 0.8356, 0.0136], ["S", 0.8592, 0.836, 0.139], ["Mo", 0.3597, 0.5021, 0.077], ["S", 0.0248, 0.1701, 0.0127], ["S", 0.0252, 0.1688, 0.1381], ["Mo", 0.5285, 0.8353, 0.0774], ["S", 0.1927, 0.5023, 0.0148], ["S", 0.1921, 0.501, 0.1398], ["Mo", 0.527, 0.3362, 0.0755], ["S", 0.192, 0.0004, 0.0126], ["S", 0.1911, 0.0023, 0.1379], ["Mo", 0.693, 0.6684, 0.0766], ["S", 0.36, 0.3377, 0.0129], ["S", 0.3607, 0.3357, 0.1381], ["Mo", 0.859, 0.0024, 0.0762], ["S", 0.5257, 0.6682, 0.0145], ["S", 0.5266, 0.6678, 0.1401], ["Mo", 0.6938, 0.1696, 0.077], ["S", 0.3611, 0.8333, 0.0154], ["S", 0.3602, 0.8352, 0.1382], ["Mo", 0.8587, 0.5016, 0.0764], ["S", 0.5266, 0.1674, 0.0131], ["S", 0.524, 0.1684, 0.1387], ["Mo", 0.0244, 0.835, 0.076], ["S", 0.6938, 0.503, 0.0132], ["S", 0.6925, 0.502, 0.1392], ["Mo", 0.0242, 0.3349, 0.0764], ["S", 0.692, 0.0028, 0.0148], ["S", 0.6942, 0.0034, 0.1399], ["La", 0.3734, 0.8177, 0.7437], ["O", 0.3216, 0.9191, 0.6403], ["Dy", 0.1051, 0.8363, 0.8747], ["Dy", 0.8953, 0.1235, 0.5952], ["Dy", 0.362, 0.1301, 0.2778], ["O", 0.2911, 0.6365, 0.8057], ["O", 0.0502, 0.0155, 0.8879], ["O", 0.9345, 0.3194, 0.5455], ["La", 0.1795, 0.7773, 0.5667], ["Dy", 0.2498, 0.6215, 0.4005], ["O", 0.1157, 0.1855, 0.6098], ["Dy", 0.1275, 0.0689, 0.5257], ["O", 0.5467, 0.9618, 0.8107], ["O", 0.9595, 0.6456, 0.5131], ["O", 0.8138, 0.7145, 0.7511], ["O", 0.8178, 0.9823, 0.7664], ["O", 0.9976, 0.6618, 0.8207], ["O", 0.4777, 0.0755, 0.338], ["O", 0.4807, 0.1875, 0.8582], ["La", 0.0824, 0.7262, 0.2941], ["O", 0.2849, 0.8261, 0.9014], ["Dy", 0.0135, 0.4749, 0.6685], ["O", 0.1205, 0.6682, 0.7197], ["La", 0.0624, 0.1945, 0.7221], ["O", 0.871, 0.5024, 0.3356], ["O", 0.5196, 0.6619, 0.3056], ["La", 0.724, 0.6612, 0.3184], ["La", 0.1924, 0.458, 0.521], ["O", 0.6944, 0.9616, 0.4372], ["O", 0.5838, 0.3342, 0.2656], ["La", 0.2858, 0.9599, 0.4116], ["O", 0.4633, 0.6641, 0.7169], ["Dy", 0.758, 0.5497, 0.8078], ["O", 0.2012, 0.1932, 0.2458], ["O", 0.4277, 0.5931, 0.5472], ["O", 0.8771, 0.2317, 0.6699], ["O", 0.3015, 0.2828, 0.5076], ["O", 0.0296, 0.4311, 0.4228], ["La", 0.6152, 0.9516, 0.3482], ["O", 0.9292, 0.0673, 0.5089], ["O", 0.6404, 0.4622, 0.5452], ["O", 0.9317, 0.8006, 0.275], ["Dy", 0.3597, 0.1675, 0.7766], ["La", 0.7292, 0.1505, 0.759], ["O", 0.6988, 0.76, 0.5065], ["La", 0.3295, 0.4582, 0.2838], ["La", 0.2516, 0.2516, 0.4071], ["Dy", 0.0534, 0.2283, 0.8624], ["La", 0.5014, 0.2079, 0.5186], ["O", 0.4448, 0.2134, 0.4288], ["O", 0.2272, 0.2643, 0.8024], ["Dy", 0.4936, 0.9963, 0.8886], ["La", 0.6234, 0.3016, 0.3646], ["O", 0.1703, 0.4348, 0.7149], ["Dy", 0.0038, 0.032, 0.3006], ["O", 0.5434, 0.4146, 0.7734], ["Dy", 0.8476, 0.8835, 0.44], ["O", 0.3381, 0.4946, 0.43], ["O", 0.4055, 0.3361, 0.333], ["O", 0.6264, 0.6093, 0.6492], ["Dy", 0.3867, 0.4935, 0.778], ["O", 0.0845, 0.998, 0.4409], ["La", 0.5203, 0.8344, 0.5017], ["O", 0.3588, 0.3208, 0.6873], ["O", 0.8623, 0.5319, 0.6306], ["O", 0.7439, 0.3549, 0.4632], ["O", 0.5591, 0.8501, 0.9118], ["O", 0.0872, 0.2376, 0.3466], ["O", 0.813, 0.8984, 0.3508], ["O", 0.2964, 0.9913, 0.5118], ["O", 0.828, 0.7083, 0.8841], ["La", 0.6202, 0.4044, 0.6836], ["O", 0.5228, 0.623, 0.844], ["Dy", 0.9199, 0.5715, 0.426], ["O", 0.0693, 0.9045, 0.589], ["Dy", 0.5399, 0.0556, 0.6377], ["La", 0.8064, 0.7263, 0.5862], ["O", 0.8825, 0.1511, 0.2707], ["La", 0.3702, 0.516, 0.6422], ["Dy", 0.0611, 0.5035, 0.7966], ["O", 0.1728, 0.5561, 0.6039], ["O", 0.2852, 0.9083, 0.2484], ["La", 0.7137, 0.8549, 0.8497], ["Dy", 0.2621, 0.1052, 0.6424], ["O", 0.7631, 0.1943, 0.3704], ["La", 0.3452, 0.6411, 0.8962], ["O", 0.224, 0.9336, 0.802], ["O", 0.4895, 0.2188, 0.6124], ["O", 0.5159, 0.1559, 0.7196], ["Dy", 0.6955, 0.8137, 0.7037], ["La", 0.8389, 0.2011, 0.4614], ["Dy", 0.0464, 0.8069, 0.7437], ["O", 0.1766, 0.5407, 0.3134], ["O", 0.5946, 0.9484, 0.6964], ["O", 0.8199, 0.1046, 0.8872], ["La", 0.544, 0.5292, 0.4814], ["O", 0.2603, 0.6839, 0.4925], ["O", 0.1551, 0.0338, 0.7171], ["O", 0.9659, 0.2691, 0.7924], ["O", 0.8238, 0.4192, 0.757], ["O", 0.8067, 0.9115, 0.6294], ["O", 0.6137, 0.056, 0.5503], ["O", 0.1237, 0.4413, 0.8792], ["Dy", 0.9672, 0.3448, 0.333], ["O", 0.1867, 0.0153, 0.333], ["Dy", 0.8318, 0.4478, 0.5495], ["O", 0.7603, 0.645, 0.4118], ["O", 0.1178, 0.7294, 0.3859], ["O", 0.425, 0.8399, 0.4071], ["H", 0.8478, 0.1464, 0.2348], ["H", 0.3206, 0.8868, 0.2163], ["H", 0.6488, 0.3384, 0.2386], ["H", 0.1803, 0.1888, 0.2079], ["H", 0.0062, 0.9932, 0.923], ["H", 0.8006, 0.0932, 0.9254], ["H", 0.7863, 0.6722, 0.9189], ["H", 0.4789, 0.2589, 0.88]]}, "structure_after_r2scan": {"lattice_angstrom": [[11.0, 0.0, 0.0], [-5.5, 9.526, 0.0], [0.0, 0.0, 24.772]], "sites_fractional": [["Mo", 0.2027, 0.6533, 0.0762], ["S", 0.8691, 0.3193, 0.0116], ["S", 0.8681, 0.3192, 0.1381], ["Mo", 0.3685, 0.9853, 0.0743], ["S", 0.037, 0.6529, 0.012], ["S", 0.035, 0.6537, 0.1387], ["Mo", 0.2031, 0.1536, 0.0738], ["S", 0.8699, 0.8206, 0.0115], ["S", 0.8695, 0.8197, 0.1377], ["Mo", 0.3705, 0.4866, 0.0751], ["S", 0.0354, 0.1544, 0.0114], ["S", 0.0351, 0.1522, 0.1368], ["Mo", 0.5366, 0.8195, 0.0762], ["S", 0.2023, 0.4862, 0.0133], ["S", 0.2031, 0.485, 0.1389], ["Mo", 0.5368, 0.3196, 0.0737], ["S", 0.2028, 0.9861, 0.0109], ["S", 0.2028, 0.9879, 0.1372], ["Mo", 0.7033, 0.6528, 0.0745], ["S", 0.37, 0.321, 0.0107], ["S", 0.3719, 0.32, 0.1368], ["Mo", 0.8688, 0.9863, 0.0747], ["S", 0.5362, 0.6542, 0.0118], ["S", 0.5373, 0.6519, 0.1386], ["Mo", 0.7024, 0.152, 0.0747], ["S", 0.3704, 0.8179, 0.0132], ["S", 0.3701, 0.8206, 0.1384], ["Mo", 0.8691, 0.4862, 0.0749], ["S", 0.5358, 0.151, 0.0107], ["S", 0.5349, 0.1524, 0.1371], ["Mo", 0.0365, 0.8204, 0.0747], ["S", 0.7041, 0.487, 0.011], ["S", 0.7019, 0.4855, 0.1375], ["Mo", 0.0349, 0.3194, 0.0752], ["S", 0.7004, 0.9838, 0.0124], ["S", 0.7038, 0.9872, 0.1387], ["La", 0.3733, 0.8226, 0.7372], ["O", 0.3231, 0.9224, 0.6411], ["Dy", 0.0819, 0.836, 0.8786], ["Dy", 0.8975, 0.132, 0.5961], ["Dy", 0.3576, 0.1234, 0.278], ["O", 0.2907, 0.6567, 0.8097], ["O", 0.0668, 0.0315, 0.8946], ["O", 0.9304, 0.3255, 0.5476], ["La", 0.175, 0.7791, 0.567], ["Dy", 0.2429, 0.6205, 0.4023], ["O", 0.1167, 0.1937, 0.6106], ["Dy", 0.1265, 0.0722, 0.5266], ["O", 0.5442, 0.9664, 0.8052], ["O", 0.9531, 0.6523, 0.5137], ["O", 0.82, 0.7223, 0.7468], ["O", 0.8157, 0.9886, 0.7665], ["O", 0.9956, 0.6694, 0.8205], ["O", 0.4693, 0.0663, 0.3378], ["O", 0.4857, 0.2053, 0.8572], ["La", 0.0715, 0.7156, 0.2944], ["O", 0.2463, 0.8158, 0.9133], ["Dy", 0.0084, 0.4829, 0.6701], ["O", 0.117, 0.678, 0.7201], ["La", 0.0659, 0.2058, 0.7236], ["O", 0.8654, 0.5047, 0.3356], ["O", 0.5147, 0.6722, 0.3069], ["La", 0.7216, 0.6752, 0.321], ["La", 0.187, 0.4559, 0.5225], ["O", 0.6906, 0.9631, 0.4395], ["O", 0.5803, 0.3038, 0.2597], ["La", 0.2806, 0.9583, 0.4126], ["O", 0.4662, 0.6722, 0.7206], ["Dy", 0.7605, 0.5594, 0.8038], ["O", 0.203, 0.1913, 0.2443], ["O", 0.4218, 0.597, 0.5486], ["O", 0.8842, 0.2417, 0.6717], ["O", 0.3009, 0.2835, 0.5074], ["O", 0.0212, 0.4299, 0.4224], ["La", 0.6075, 0.9494, 0.3513], ["O", 0.9308, 0.0757, 0.5099], ["O", 0.6367, 0.468, 0.5476], ["O", 0.9316, 0.8094, 0.2749], ["Dy", 0.3632, 0.1849, 0.7745], ["La", 0.7294, 0.1612, 0.7549], ["O", 0.6959, 0.7656, 0.5081], ["La", 0.3199, 0.4564, 0.2889], ["La", 0.252, 0.2516, 0.4069], ["Dy", 0.0565, 0.2336, 0.8627], ["La", 0.4955, 0.2155, 0.5179], ["O", 0.4411, 0.2126, 0.4274], ["O", 0.2277, 0.2749, 0.8039], ["Dy", 0.4318, 0.9862, 0.8715], ["La", 0.6191, 0.3023, 0.3627], ["O", 0.1693, 0.45, 0.7214], ["Dy", 0.0055, 0.0386, 0.302], ["O", 0.5415, 0.4277, 0.7743], ["Dy", 0.846, 0.8892, 0.4423], ["O", 0.3351, 0.4948, 0.4287], ["O", 0.4173, 0.3428, 0.3305], ["O", 0.6216, 0.6174, 0.6494], ["Dy", 0.3839, 0.5047, 0.7826], ["O", 0.0818, 0.002, 0.4424], ["La", 0.5135, 0.8378, 0.5029], ["O", 0.3489, 0.3211, 0.691], ["O", 0.8589, 0.5379, 0.6307], ["O", 0.739, 0.3646, 0.4633], ["O", 0.5378, 0.8844, 0.9098], ["O", 0.1036, 0.2592, 0.3418], ["O", 0.8156, 0.9079, 0.3529], ["O", 0.2938, 0.991, 0.5124], ["O", 0.8217, 0.7232, 0.8794], ["La", 0.6186, 0.4132, 0.681], ["O", 0.5087, 0.6283, 0.8524], ["Dy", 0.9143, 0.5751, 0.4267], ["O", 0.0726, 0.9133, 0.5919], ["Dy", 0.5386, 0.0647, 0.635], ["La", 0.8062, 0.7332, 0.5869], ["O", 0.8918, 0.1603, 0.2693], ["La", 0.3664, 0.5202, 0.6443], ["Dy", 0.0627, 0.5112, 0.7967], ["O", 0.171, 0.5608, 0.6069], ["O", 0.2759, 0.9021, 0.2448], ["La", 0.6893, 0.8681, 0.8467], ["Dy", 0.2575, 0.1057, 0.6435], ["O", 0.7597, 0.1951, 0.3705], ["La", 0.3332, 0.6486, 0.9002], ["O", 0.2417, 0.9468, 0.8129], ["O", 0.4808, 0.2236, 0.6128], ["O", 0.517, 0.1663, 0.7179], ["Dy", 0.6977, 0.8223, 0.7028], ["La", 0.8276, 0.2034, 0.464], ["Dy", 0.0506, 0.8173, 0.7475], ["O", 0.1672, 0.5469, 0.3128], ["O", 0.5967, 0.9561, 0.6919], ["O", 0.8464, 0.0795, 0.9], ["La", 0.5425, 0.536, 0.482], ["O", 0.2469, 0.6783, 0.4921], ["O", 0.1634, 0.0409, 0.7216], ["O", 0.9609, 0.2745, 0.7957], ["O", 0.8266, 0.43, 0.7542], ["O", 0.8117, 0.921, 0.6301], ["O", 0.6135, 0.0663, 0.5483], ["O", 0.1224, 0.4459, 0.8805], ["Dy", 0.9633, 0.3468, 0.3345], ["O", 0.1884, 0.0325, 0.3361], ["Dy", 0.8276, 0.4535, 0.5495], ["O", 0.7585, 0.6518, 0.4128], ["O", 0.1116, 0.7293, 0.3855], ["O", 0.4193, 0.8365, 0.4097], ["H", 0.8331, 0.1418, 0.238], ["H", 0.3437, 0.8783, 0.2315], ["H", 0.6518, 0.3023, 0.2378], ["H", 0.1729, 0.187, 0.2076], ["H", 0.9819, 0.0041, 0.9152], ["H", 0.7719, 0.0838, 0.9189], ["H", 0.7604, 0.6851, 0.9102], ["H", 0.5037, 0.2916, 0.8739]]}, "definitions": "The barrier for holes is the channel's valence edge less the insulator's, and that for electrons is the insulator's conduction edge less the channel's. By our own rule, the glass's valence edge passes over one filled level for every 20 anions, which in oxides usually puts it 0.2 to 0.7 eV under the highest, and with nitrogen can put it further. Its conduction edge passes over up to as many empty levels that are spread over fewer than ten atoms.", "run_times": ["r²SCAN and HSE06 on the channel in our DFT code, 2 runs (3 to 12 atoms): 8 to 30 s each on 16 vCPUs (AMD EPYC, Intel Xeon).", "melt, quench and vibrations of the glass with PET-MAD, 6 runs (95 atoms): 1,650 to 1,878 s each on 4 vCPUs (AMD EPYC).", "r²SCAN relaxation of the glass in our DFT code, 6 runs (95 atoms): 185 to 616 s each on 16 vCPUs (AMD EPYC, Intel Xeon).", "levels of the glass in our DFT code, once with HSE06 and twice with dielectric-dependent PBE0, 6 runs (95 atoms): 263 to 731 s each on 16 vCPUs (AMD EPYC, Intel Xeon).", "melt and quench of the film with PET-MAD, 16 runs (117 atoms): 627 to 2,096 s each on 4 vCPUs (AMD EPYC, Intel Xeon).", "relaxation of the sheet on the film with PET-MAD and D3, 16 runs (153 atoms): 317 to 634 s each on 4 vCPUs (AMD EPYC).", "r²SCAN+rVV10 relaxation of the stack in our DFT code, 16 runs (153 atoms): 85 to 170 s each on 16 vCPUs (AMD EPYC)."]}